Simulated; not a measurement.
{"material": "I4/mmm Pt₂Si(112) on Fm-3m ZrN(100)", "family": "joints between two conductors", "design": {"substrate": "ZrN", "film": "Pt2Si", "fit": 1}, "method": "One abrupt interface between two stoichiometric slabs in vacuum, at 0 K, with the film strained to the substrate. Indices are on the axes of each space group's standard setting. Each crystal was relaxed beforehand in r²SCAN+rVV10 in VASP. The learned potential PET-MAD ranked its faces and endings, and with D3 chose the arrangement, and but for magnetic metals and some other magnets set the film's thinning and inner displacements and each slab's far face, which DFT holds as they are. r²SCAN+rVV10 in our DFT code (PAW, 480 eV, dipole correction) relaxed up to 6 Å on each side of the interface, and the same atoms of each slab alone, for up to three pairs of endings. The values are those of the pair with the highest work of separation less the cost of its two cuts, which is the potential's less what the bare slabs gain in DFT.", "check_against_measurements": {"summary": "The works were compared with published values for 30 pairs. The 6 pairs of solid elements, whose values rest on estimated surface energies, were 0.27 J/m² off (root mean square), but the 24 of a metal on a carbide, nitride or boride, mostly measured as liquid drops and then raised by 28% (the median by which the solid metals' calculated surface energies exceed their liquids' measured surface tensions), were 1.3 J/m² too high on average, and their differences hardly beat predicting none (1.15 against 1.26 J/m²). The work functions of 41 faces, nearly all of elements, were 0.31 eV off, and 0.11 eV too low on average. Works between other compounds, and the distance, are unchecked. About a fifth of the library was added after this comparison: most of its magnets, ordered alloys and semimetals, every crystal of over 24 atoms, and those with Pr, Nd or a noble gas.", "properties": {"work of separation": {"bar": "missed, with an error in a change of 1.18 J/m², against a bar of 0.45 and 1.44 for predicting no change", "least_change_taken_as_resolved": "1.45 J/m²"}, "contact potential": {"bar": "missed, with an error in a change of 0.41 eV, against a bar of 0.30 and 0.82 for predicting no change", "least_change_taken_as_resolved": "0.45 eV"}}}, "warnings": ["Nothing tests how far the two crystals would react in time, or whether this interface could be grown. Other faces, endings or oxygen contents can give very different values."], "substrate": {"formula": "ZrN", "space_group": "Fm-3m", "lattice_lengths_A": [4.58, 4.58, 4.58], "face": "(100)", "cells_in_the_ending": 1, "outer_planes_before_relaxing": "ZrN, ZrN at 2.3 Å", "on_the_relaxed_bare_face": "each element's outermost atom lies at a depth of 0.0 Å for N and 0.2 Å for Zr", "bare_work_function_eV": 2.16}, "film": {"formula": "Pt2Si", "space_group": "I4/mmm", "lattice_lengths_A": [3.938, 3.938, 5.954], "face": "(112)", "cells_in_the_ending": 1, "outer_planes_before_relaxing": "Pt₂Si, Pt₂Si at 2.0 Å", "on_the_relaxed_bare_face": "each element's outermost atom lies at a depth of 0.0 Å for Si and 0.2 Å for Pt", "note": "The lattice lengths are the unstrained crystal's, and the bare levels the strained film's.", "bare_work_function_eV": 5.37}, "fit": "4 cells of Pt₂Si(112) on 9 of ZrN(100), with [3-1-1] along [01-3], in 94.4 Å² and 180 atoms; the film is strained by +4.9% and −0.9% in the plane and −1.8% along its normal", "values": {"work_of_separation_J_per_m2": 2.37, "shortest_distance_across_A": 2.78, "contact_potential_eV": 3.21}, "standard_errors": {}, "definitions": {"work_of_separation_J_per_m2": "The energy to part the interface into two relaxed slabs, with the film still strained.", "shortest_distance_across_A": "The shortest distance between an atom of the substrate and one of the film.", "contact_potential_eV": "The film's work function less the substrate's, on the bare faces that join."}, "search": ["the learned potential PET-MAD, with D3's dispersion, relaxed 32 placings, and has a work of separation of 2.38 J/m² for this one", "ZrN ends, before relaxing and in one cell of its face, in ZrN, ZrN at 2.3 Å", "Pt₂Si ends, before relaxing and in one cell of its face, in Pt₂Si, Pt₂Si at 2.0 Å"], "other_endings": [], "bonding": "shortest distance across 2.78 Å (Pt–Zr, the film's atom first); contacts within 1.17 times their covalent radii and 0.7 Å of both atoms' shortest: Pt–Zr 14.8 per nm² at 2.78–3.32 Å, Si–Zr 6.4 per nm² at 2.80–3.03 Å", "structure": {"cell_A": [[3.239, 6.477, 0.0], [-12.955, 3.239, 0.0], [0.0, 0.0, 38.4]], "symbols": "Zr N Zr N Zr N Zr N Zr N Zr N Zr N Zr N Zr N Zr N Zr N Zr N Zr N Zr N Zr N Zr N Zr N Zr N Zr N Zr N Zr N Zr N Zr N Zr N Zr N Zr N Zr N Zr N Zr N Zr N Zr N Zr N Zr N Zr N Zr N Zr N Zr N Zr N Zr N Zr N Zr N Zr N Zr N Zr N Zr N Zr N Zr N Zr N Zr N Zr N Zr N Zr N Zr N Zr N Pt Pt Si Pt Pt Si Pt Pt Si Pt Pt Si Pt Pt Si Pt Pt Si Pt Pt Si Pt Pt Si Pt Pt Si Pt Pt Si Pt Pt Si Pt Pt Si Pt Pt Si Pt Pt Si Pt Pt Si Pt Pt Si Pt Pt Si Pt Pt Si Pt Pt Si Pt Pt Si Pt Pt Si Pt Pt Si Pt Pt Si Pt Pt Si", "substrate_atoms": 108, "positions_from_the_learned_potential_A": [[-8.1, 4.86, 7.32], [-9.71, 6.48, 7.11], [-9.72, 3.24, 9.5], [-8.09, 4.86, 9.47], [-8.1, 4.86, 11.78], [-6.48, 3.24, 11.78], [-9.72, 3.24, 14.07], [-8.1, 4.86, 14.07], [-8.12, 4.85, 16.36], [-9.72, 3.23, 16.43], [-9.72, 3.27, 18.95], [-8.11, 4.86, 18.47], [-8.1, 8.1, 7.32], [-12.95, 3.24, 7.11], [-9.72, 6.48, 9.5], [-8.09, 8.1, 9.47], [-8.1, 8.1, 11.78], [-6.48, 6.48, 11.78], [-9.72, 6.48, 14.07], [-8.1, 8.1, 14.07], [-8.1, 8.1, 16.36], [-9.71, 6.48, 16.43], [-9.71, 6.44, 18.95], [-8.1, 8.09, 18.54], [-4.86, 4.86, 7.32], [-6.47, 6.48, 7.11], [-6.48, 3.24, 9.5], [-4.86, 4.86, 9.47], [-4.86, 4.86, 11.78], [-3.24, 3.24, 11.78], [-6.48, 3.24, 14.07], [-4.86, 4.86, 14.07], [-4.86, 4.84, 16.37], [-6.49, 3.23, 16.45], [-6.51, 3.19, 18.82], [-4.91, 4.83, 18.55], [-4.86, 8.1, 7.32], [-9.71, 3.24, 7.11], [-6.48, 6.48, 9.5], [-4.86, 8.1, 9.47], [-4.86, 8.1, 11.78], [-3.24, 6.48, 11.78], [-6.48, 6.48, 14.07], [-4.86, 8.1, 14.07], [-4.87, 8.1, 16.37], [-6.49, 6.47, 16.44], [-6.51, 6.48, 18.75], [-4.93, 8.11, 18.55], [-1.62, 4.86, 7.32], [-3.23, 6.48, 7.11], [-3.24, 3.24, 9.5], [-1.62, 4.86, 9.47], [-1.62, 4.86, 11.78], [-0.0, 3.24, 11.78], [-3.24, 3.24, 14.07], [-1.62, 4.86, 14.07], [-1.62, 4.86, 16.38], [-3.24, 3.24, 16.45], [-3.24, 3.24, 18.87], [-1.59, 4.83, 18.56], [-4.86, 1.62, 7.32], [-6.47, 3.24, 7.11], [-3.24, 6.48, 9.5], [-4.86, 1.62, 9.47], [-4.86, 1.62, 11.78], [-0.0, 6.48, 11.78], [-3.24, 6.48, 14.07], [-4.86, 1.62, 14.07], [-4.86, 1.62, 16.38], [-3.25, 6.47, 16.46], [-3.22, 6.42, 18.81], [-4.89, 1.65, 18.56], [-11.33, 4.86, 7.32], [0.0, 3.24, 7.11], [-9.72, 9.71, 9.5], [-11.33, 4.86, 9.47], [-11.34, 4.86, 11.78], [-9.72, 3.24, 11.78], [0.0, 0.0, 14.07], [-11.34, 4.86, 14.07], [-11.31, 4.87, 16.36], [-12.94, 3.24, 16.44], [-12.92, 3.23, 18.75], [-11.32, 4.85, 18.47], [1.62, 4.86, 7.32], [0.0, 6.48, 7.11], [-0.0, 3.24, 9.5], [1.62, 4.86, 9.47], [1.62, 4.86, 11.78], [-9.72, 6.48, 11.78], [-0.0, 3.24, 14.07], [1.62, 4.86, 14.07], [1.63, 4.86, 16.37], [0.02, 3.25, 16.46], [0.03, 3.28, 18.81], [1.69, 4.85, 18.56], [-1.62, 1.62, 7.32], [-3.23, 3.24, 7.11], [-0.0, 6.48, 9.5], [-1.62, 1.62, 9.47], [-1.62, 1.62, 11.78], [3.24, 6.48, 11.78], [-0.0, 6.48, 14.07], [-1.62, 1.62, 14.07], [-1.62, 1.63, 16.37], [0.01, 6.48, 16.46], [-0.01, 6.53, 18.82], [-1.57, 1.64, 18.54], [-9.96, 6.33, 31.17], [2.59, 5.79, 31.16], [0.77, 4.04, 31.29], [0.58, 5.47, 29.26], [0.97, 2.6, 29.26], [-9.74, 4.85, 29.34], [-9.92, 6.27, 27.32], [2.61, 5.85, 27.32], [0.8, 4.04, 27.32], [0.62, 5.47, 25.35], [1.01, 2.62, 25.35], [-9.72, 4.85, 25.34], [-9.91, 6.28, 23.38], [2.62, 5.85, 23.4], [0.82, 4.05, 23.32], [0.61, 5.59, 21.43], [0.96, 2.66, 21.38], [-9.73, 4.85, 21.4], [-1.06, 2.29, 31.17], [-1.46, 4.98, 31.16], [-3.28, 3.23, 31.29], [-3.46, 4.66, 29.26], [-3.08, 1.79, 29.26], [-0.84, 0.8, 29.34], [-1.01, 2.23, 27.32], [-1.44, 5.04, 27.32], [-3.24, 3.23, 27.32], [-3.44, 4.66, 25.35], [-3.05, 1.8, 25.35], [-0.81, 0.8, 25.36], [-1.0, 2.26, 23.43], [-1.42, 5.04, 23.42], [-3.24, 3.23, 23.35], [-3.43, 4.65, 21.41], [-3.08, 1.82, 21.41], [-0.85, 0.87, 21.46], [-5.1, 1.48, 31.17], [-5.51, 4.17, 31.16], [-7.33, 2.42, 31.29], [-7.51, 3.85, 29.26], [-3.89, 7.46, 29.26], [-1.65, 6.47, 29.34], [-5.06, 1.42, 27.32], [-5.49, 4.23, 27.32], [-7.29, 2.42, 27.32], [-7.5, 3.84, 25.35], [-3.87, 7.47, 25.36], [-1.63, 6.47, 25.36], [-5.08, 1.42, 23.42], [-5.5, 4.2, 23.43], [-7.32, 2.41, 23.32], [-7.46, 3.81, 21.38], [-3.88, 7.36, 21.42], [-1.64, 6.47, 21.44], [-5.91, 7.14, 31.17], [-9.56, 3.36, 31.16], [-8.14, 8.09, 31.29], [-11.56, 3.04, 29.26], [-7.94, 6.65, 29.26], [-5.69, 5.66, 29.34], [-5.87, 7.08, 27.32], [-9.54, 3.42, 27.32], [-8.1, 8.09, 27.32], [-11.53, 3.03, 25.34], [-7.92, 6.67, 25.34], [-5.69, 5.66, 25.36], [-5.88, 7.09, 23.41], [-9.54, 3.42, 23.38], [-8.1, 8.09, 23.28], [-11.56, 3.14, 21.39], [-7.89, 6.57, 21.39], [-5.66, 5.6, 21.47]], "relaxed_positions_A": [[-8.1, 4.86, 7.32], [-9.71, 6.48, 7.11], [-9.72, 3.24, 9.5], [-8.09, 4.86, 9.47], [-8.1, 4.86, 11.78], [-6.48, 3.24, 11.78], [-9.72, 3.24, 14.07], [-8.1, 4.86, 14.07], [-8.13, 4.85, 16.37], [-9.72, 3.23, 16.39], [-9.72, 3.29, 19.03], [-8.13, 4.88, 18.48], [-8.1, 8.1, 7.32], [-12.95, 3.24, 7.11], [-9.72, 6.48, 9.5], [-8.09, 8.1, 9.47], [-8.1, 8.1, 11.78], [-6.48, 6.48, 11.78], [-9.72, 6.48, 14.07], [-8.1, 8.1, 14.07], [-8.1, 8.1, 16.37], [-9.71, 6.49, 16.39], [-9.71, 6.43, 19.04], [-8.1, 8.1, 18.51], [-4.86, 4.86, 7.32], [-6.47, 6.48, 7.11], [-6.48, 3.24, 9.5], [-4.86, 4.86, 9.47], [-4.86, 4.86, 11.78], [-3.24, 3.24, 11.78], [-6.48, 3.24, 14.07], [-4.86, 4.86, 14.07], [-4.86, 4.85, 16.39], [-6.49, 3.24, 16.45], [-6.51, 3.19, 18.83], [-4.93, 4.83, 18.56], [-4.86, 8.1, 7.32], [-9.71, 3.24, 7.11], [-6.48, 6.48, 9.5], [-4.86, 8.1, 9.47], [-4.86, 8.1, 11.78], [-3.24, 6.48, 11.78], [-6.48, 6.48, 14.07], [-4.86, 8.1, 14.07], [-4.87, 8.1, 16.38], [-6.48, 6.47, 16.43], [-6.52, 6.5, 18.71], [-4.95, 8.11, 18.54], [-1.62, 4.86, 7.32], [-3.23, 6.48, 7.11], [-3.24, 3.24, 9.5], [-1.62, 4.86, 9.47], [-1.62, 4.86, 11.78], [0.0, 3.24, 11.78], [-3.24, 3.24, 14.07], [-1.62, 4.86, 14.07], [-1.62, 4.86, 16.39], [-3.24, 3.24, 16.45], [-3.24, 3.24, 18.89], [-1.57, 4.81, 18.57], [-4.86, 1.62, 7.32], [-6.47, 3.24, 7.11], [-3.24, 6.48, 9.5], [-4.86, 1.62, 9.47], [-4.86, 1.62, 11.78], [0.0, 6.48, 11.78], [-3.24, 6.48, 14.07], [-4.86, 1.62, 14.07], [-4.86, 1.61, 16.39], [-3.25, 6.47, 16.46], [-3.21, 6.43, 18.84], [-4.91, 1.67, 18.57], [-11.33, 4.86, 7.32], [0.0, 3.24, 7.11], [-9.72, 9.71, 9.5], [-11.33, 4.86, 9.47], [-11.34, 4.86, 11.78], [-9.72, 3.24, 11.78], [0.0, 0.0, 14.07], [-11.34, 4.86, 14.07], [-11.31, 4.87, 16.37], [-12.95, 3.25, 16.43], [-12.91, 3.22, 18.71], [-11.3, 4.84, 18.48], [1.62, 4.86, 7.32], [0.0, 6.48, 7.11], [-0.0, 3.24, 9.5], [1.62, 4.86, 9.47], [1.62, 4.86, 11.78], [-9.72, 6.48, 11.78], [0.0, 3.24, 14.07], [1.62, 4.86, 14.07], [1.63, 4.85, 16.38], [0.01, 3.24, 16.45], [0.03, 3.28, 18.82], [1.71, 4.84, 18.54], [-1.62, 1.62, 7.32], [-3.23, 3.24, 7.11], [-0.0, 6.48, 9.5], [-1.62, 1.62, 9.47], [-1.62, 1.62, 11.78], [3.24, 6.48, 11.78], [0.0, 6.48, 14.07], [-1.62, 1.62, 14.07], [-1.62, 1.63, 16.39], [0.01, 6.48, 16.46], [-0.03, 6.52, 18.84], [-1.55, 1.65, 18.56], [-9.96, 6.34, 31.17], [2.59, 5.8, 31.17], [0.77, 4.05, 31.29], [0.59, 5.48, 29.26], [0.97, 2.6, 29.26], [-9.74, 4.86, 29.34], [-9.91, 6.28, 27.32], [2.62, 5.85, 27.32], [0.81, 4.05, 27.32], [0.61, 5.47, 25.36], [1.02, 2.63, 25.35], [-9.72, 4.85, 25.33], [-9.91, 6.28, 23.36], [2.63, 5.84, 23.42], [0.82, 4.05, 23.31], [0.64, 5.61, 21.43], [0.95, 2.64, 21.37], [-9.72, 4.85, 21.35], [-1.05, 2.29, 31.17], [-1.46, 4.99, 31.17], [-3.28, 3.24, 31.29], [-3.46, 4.67, 29.26], [-3.07, 1.79, 29.26], [-0.83, 0.81, 29.34], [-1.01, 2.23, 27.32], [-1.43, 5.04, 27.32], [-3.24, 3.24, 27.32], [-3.43, 4.66, 25.35], [-3.05, 1.81, 25.35], [-0.81, 0.8, 25.36], [-1.0, 2.26, 23.44], [-1.41, 5.05, 23.39], [-3.24, 3.23, 23.35], [-3.45, 4.63, 21.4], [-3.03, 1.84, 21.4], [-0.82, 0.86, 21.47], [-5.1, 1.48, 31.17], [-5.5, 4.18, 31.17], [-7.32, 2.43, 31.29], [-7.51, 3.86, 29.26], [-3.88, 7.46, 29.26], [-1.64, 6.48, 29.34], [-5.06, 1.42, 27.32], [-5.48, 4.23, 27.32], [-7.29, 2.43, 27.32], [-7.51, 3.84, 25.35], [-3.86, 7.48, 25.36], [-1.63, 6.47, 25.34], [-5.07, 1.42, 23.39], [-5.48, 4.21, 23.44], [-7.3, 2.42, 23.31], [-7.43, 3.83, 21.37], [-3.88, 7.34, 21.43], [-1.62, 6.47, 21.36], [-5.91, 7.15, 31.17], [-9.55, 3.37, 31.17], [-8.13, 8.09, 31.29], [-11.56, 3.05, 29.26], [-7.93, 6.65, 29.26], [-5.69, 5.67, 29.34], [-5.87, 7.09, 27.32], [-9.53, 3.42, 27.32], [-8.1, 8.09, 27.32], [-11.53, 3.04, 25.34], [-7.91, 6.67, 25.34], [-5.68, 5.66, 25.36], [-5.87, 7.1, 23.42], [-9.53, 3.43, 23.36], [-8.1, 8.09, 23.29], [-11.57, 3.1, 21.39], [-7.87, 6.6, 21.39], [-5.66, 5.61, 21.47]], "largest_force_eV_per_A": 0.064}, "run_times": ["structure search with the learned potential PET-MAD and D3 (180 atoms): 212 s on 16 vCPUs (AMD EPYC).", "r²SCAN+rVV10 relaxation of a slab in our DFT code, 3 runs (72 to 180 atoms): 94 to 543 s each on 16 vCPUs (Intel Xeon).", "r²SCAN+rVV10 single point of a slab in our DFT code (180 atoms): 254 s on 60 vCPUs (AMD EPYC).", "r²SCAN+rVV10 single point of a slab in our DFT code, 2 runs (72 to 108 atoms): 183 to 212 s each on 16 vCPUs (Intel Xeon)."]}